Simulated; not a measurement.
{"formula": "PbWO3(SeO3)", "space_group": "P-1", "property": "orbital make-up of the electronic states", "method": {"name": "r²SCAN, with Löwdin's projections of the states", "program": "our DFT code", "known_error": "In our tests on 61 crystals, our DFT code and VASP agreed within 0.05 eV on a centre and 1 point on a share nine times in ten, but another choice of orbitals often changes a share by 10 to 60% of itself, and typically moves a centre by 0.1 eV, or by 0.3 for an early metal's d and 0.7 for a metal's p."}, "notes": ["Our DFT code projects the states on free atoms' orbitals, made orthogonal by Löwdin's method, and our own script averages over energy, so counts and shares are approximate.", "A shell's centre is the mean energy of the middle 80% of its filled states, over all its element's atoms, and its marks are the means around their 10% and 90% points. Its count includes its share of the bonds, so a formally empty shell has one too.", "What a shell has below the lowest energy that is counted, as in the 2s bands of N, O and F, is left out, so its count can be short.", "Energies are from the valence-band top, and states are counted down to −12 eV, or −17 for Pb 6s. A shell may have gaps between its marks, so its centre is a mean and needn't be a level. Weight in a distant band can pull a mark far out, and the centre too.", "The shares of the highest filled and the lowest empty state are means over any states that are degenerate with them. Those within 0.3 eV can differ, since a flatter band nearby can outweigh that state.", "The rest of the states lies in shells that aren't named, such as most elements' outer s, or in no orbital, as between the atoms. Most metals' empty p shells aren't projected on, so their neighbours' counts and shares take in part of that weight.", "These states are calculated without spin–orbit coupling, which would split Pb 6p, Se 4p and W 5d.", "The remaining notes are on the crystal's structure and ground state.", "The gap in r²SCAN is typically 20 to 30% too narrow, by our tests.", "With spin–orbit coupling a gap in r²SCAN is usually too narrow, so it needn't be nearer the real one than the gap without."], "caution": "The crystal's structure or ground state is in some doubt; see the notes after the results.", "values": {"filled_shells": {"Pb 6s": {"electrons_per_atom": 1.9, "centre_eV": -5.06, "lower_mark_eV": -7.4, "upper_mark_eV": -0.5}, "Pb 6p": {"electrons_per_atom": 0.8, "centre_eV": -3.62, "lower_mark_eV": -6.2, "upper_mark_eV": -1.5}, "W 5d": {"electrons_per_atom": 3.1, "centre_eV": -4.47, "lower_mark_eV": -6.5, "upper_mark_eV": -2.7}, "Se 4p": {"electrons_per_atom": 2.1, "centre_eV": -4.93, "lower_mark_eV": -6.9, "upper_mark_eV": -1.5}, "O 2p": {"electrons_per_atom": 4.8, "centre_eV": -2.95, "lower_mark_eV": -6.2, "upper_mark_eV": -0.9}}, "shares_within_0.3_eV_of_the_valence_band_top_percent": {"O 2p": 70, "Pb 6s": 17, "Se 4p": 4, "Pb 6p": 1, "W 5d": 1, "the rest": 7}, "shares_within_0.3_eV_of_the_conduction_band_bottom_percent": {"W 5d": 65, "O 2p": 23, "Pb 6p": 7, "Se 4p": 1, "the rest": 4}, "shares_of_the_highest_filled_state_percent": {"O 2p": 69, "Pb 6s": 16, "Se 4p": 5, "W 5d": 1, "the rest": 9}, "shares_of_the_lowest_empty_state_percent": {"W 5d": 66, "O 2p": 19, "Pb 6p": 10, "Se 4p": 1, "the rest": 4}}, "structure": {"cell": {"a": 6.908, "b": 7.243, "c": 10.977, "alpha": 80.39, "beta": 79.71, "gamma": 90.06}, "sites": [["Pb", "2i", 0.1748, 0.2087, 0.1505], ["Pb", "2i", 0.2547, 0.3608, 0.4852], ["W", "2i", 0.3303, 0.0475, 0.7979], ["W", "2i", 0.3319, 0.5451, 0.8006], ["Se", "2i", 0.1143, 0.6915, 0.2189], ["Se", "2i", 0.2092, 0.8579, 0.534], ["O", "2i", 0.0174, 0.1103, 0.8047], ["O", "2i", 0.0242, 0.4784, 0.8207], ["O", "2i", 0.0302, 0.1752, 0.3938], ["O", "2i", 0.0685, 0.6314, 0.3788], ["O", "2i", 0.2344, 0.7886, 0.8221], ["O", "2i", 0.2934, 0.0305, 0.6056], ["O", "2i", 0.2994, 0.059, 0.9567], ["O", "2i", 0.3121, 0.6571, 0.6006], ["O", "2i", 0.3223, 0.4532, 0.9573], ["O", "2i", 0.3565, 0.3139, 0.732], ["O", "2i", 0.4134, 0.3891, 0.2455], ["O", "2i", 0.4182, 0.9964, 0.2383]], "relaxed_in": "r²SCAN", "starting_structure": "a calculated one from the Materials Cloud three-dimensional crystals database, as copied in the data set Massive Atomic Diversity"}, "ground_state": {"method": "r²SCAN", "program": "our DFT code", "energy_above_hull_meV_per_atom": 0, "magnetic_order": "none"}, "notes_on_the_results": {"notes": ["The remaining notes are on the crystal's structure and ground state.", "The ground state's band edges weren't searched for again with spin–orbit coupling, so its gap with that may be too wide."]}, "run_times": {"this_property": ["Our DFT code, r²SCAN single point with density of states (36 atoms, 48 k-points, 384-point k-mesh for the density of states): 2.1 min on 16 vCPUs (AMD EPYC)."]}}